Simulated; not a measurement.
{"material": "6 layers of WSe₂, stacked as AbA BcB CaC AbA CaC AbA", "series": ["6 layers of WSe₂: the stacking changes"], "method": "Plane-wave PAW DFT in VASP, with static nuclei and a dipole correction, for a free-standing stack. It's relaxed in r²SCAN+rVV10 at 380 eV and 12×12 k-points, and again in each of rev-vdW-DF2, optB86b-vdW and LDA, on that method's own lattice. The lattice is the lone layer's. HSE06-D3(BJ) gives single points on the r²SCAN+rVV10 structures, at 350 eV and 6×6 k-points. Levels are generalised Kohn–Sham ones, on the mesh and the lines of symmetry, or for HSE06 on its mesh and at the main method's edges and valleys. Spin–orbit coupling is left out unless it's named, and starts with spin were tried in r²SCAN+rVV10. Each layer's type of structure is assumed, and it may never have been made in that form. The stacking is chosen, and keeps its threefold symmetry. It needn't be the lowest. The FFT grids are set by hand, so that compared runs share them, and VASP warns wherever one is under its accurate size.", "definitions": "A stacking's letters are its planes' sites from the bottom, with capitals for the anions and a space between layers. Two layers are parallel if the sites run the same way from the first plane of each to its second. The binding energy is against the layers alone on the same lattice, per area of one interface, and a spacing is between the facing planes of atoms. The potential's step is the electrostatic potential in the vacuum above less that below, and so is positive where the dipole points up. An electron's vacuum level is that much higher below than above. The polarisation is the dipole per area, which is ε₀ times the step. The moved electrons are those that cross the middle of a gap as the layers are put together.", "known_errors": ["Against measurements, r²SCAN+rVV10's mean absolute error, as a share of their mean, is 16% for the steps of BN's and four dichalcogenides' parallel stacks of 2 to 6 layers (chiefly Wang et al., arXiv:2108.07659, and Cao et al., arXiv:2407.20303; 14 values, mostly too low; 18% in changes between like cases, with 13 of 16 the right way; mark met); 0.3% for hexagonal layers' lattice constants, against their bulk crystals' (11 values, mostly too high; 2.2% in changes between like cases, with 53 of 53 the right way; mark met); 1.6% for the distances between layers' middles, against their bulk crystals' (13 values, mostly too high; 3.4% in changes between like cases, with 67 of 67 the right way; mark met). The marks are our own, and were set beforehand.", "r²SCAN+rVV10's steps are 10% off measured ones in bilayers and 20% in thicker stacks, for BN and dichalcogenides. It puts MoS₂'s above those of WS₂, MoSe₂ and WSe₂, where the one study of all four puts it lowest.", "The LDA has no long-range dispersion. Its binding energies in an early sample of bilayers differ from r²SCAN+rVV10's by 34% (144 cases, mostly below, and 50% at worst).", "Band edges and gaps weren't checked against measurements. These methods' gaps, HSE06's included, are usually under a free layer's quasiparticle gap."], "layers": [{"layer": "WSe₂", "structure": "trigonal prismatic (H)", "r²SCAN+rVV10": {"own_lattice_constant_A": 3.303, "strain_percent": 0.0, "size_of_its_own_step_V": 0.0}}], "each_layer_against_the_one_below": ["parallel", "parallel", "parallel", "parallel", "parallel"], "lattice_constant_A": {"r²SCAN+rVV10": 3.303, "rev-vdW-DF2": 3.299, "optB86b-vdW": 3.297, "LDA": 3.252}, "binding_energy_meV_per_A2": {"r²SCAN+rVV10": 21.92, "LDA": 12.44}, "spacings_from_the_bottom_A": {"r²SCAN+rVV10": [3.276, 3.267, 3.266, 3.267, 3.276], "rev-vdW-DF2": [3.182, 3.183, 3.184, 3.183, 3.183], "optB86b-vdW": [3.197, 3.198, 3.198, 3.198, 3.198], "LDA": [3.076, 3.086, 3.088, 3.087, 3.079]}, "potential's_step_mV": {"r²SCAN+rVV10": -145.3, "rev-vdW-DF2": -160.1, "optB86b-vdW": -151.8, "LDA": -199.1, "HSE06-D3(BJ)": -136.7}, "methods_agree_on_its_sign": "yes", "polarisation_pC_per_m": {"r²SCAN+rVV10": -1.287, "rev-vdW-DF2": -1.418, "optB86b-vdW": -1.344, "LDA": -1.763, "HSE06-D3(BJ)": -1.21}, "rise_of_the_mean_potential_at_the_atoms_from_each_layer_to_the_next_mV": {"r²SCAN+rVV10": [-40.1, -48.7, -47.7, 46.5, -53.9], "rev-vdW-DF2": [-42.8, -53.3, -51.4, 50.3, -61.0], "rev-vdW-DF2 with spin–orbit coupling": [-42.5, -52.9, -50.8, 49.3, -60.0], "optB86b-vdW": [-41.0, -50.6, -48.7, 47.5, -57.2], "LDA": [-52.4, -65.9, -62.7, 61.1, -76.4], "HSE06": [-37.1, -45.9, -45.0, 43.9, -51.5]}, "electrons_moved_up_across_each_gap_1e12_per_cm2": {"r²SCAN+rVV10": [1.34, 1.45, 1.47, -1.5, 1.51]}, "gap_eV": {"r²SCAN+rVV10": 1.205, "rev-vdW-DF2": 1.013, "rev-vdW-DF2 with spin–orbit coupling": 0.859, "optB86b-vdW": 1.042, "LDA": 0.922, "HSE06": 1.598}, "valence_and_conduction_edges_against_the_vacuum_above_eV": {"r²SCAN+rVV10": [-5.086, -3.882], "rev-vdW-DF2": [-5.113, -4.1], "rev-vdW-DF2 with spin–orbit coupling": [-5.059, -4.2], "optB86b-vdW": [-5.076, -4.034], "LDA": [-5.101, -4.179], "HSE06": [-5.259, -3.66]}, "their_places": {"r²SCAN+rVV10": ["Γ, with 1%, 6%, 24%, 40%, 24% and 5% on the layers from the bottom", "0.56 of the way from Γ to K, with 20%, 34%, 25%, 12%, 7% and 2% on the layers from the bottom"], "rev-vdW-DF2 with spin–orbit coupling": ["Γ, with 0%, 5%, 23%, 41%, 26% and 6% on the layers from the bottom", "0.56 of the way from Γ to K, with 24%, 35%, 23%, 10%, 6% and 2% on the layers from the bottom"], "HSE06": ["Γ, with 1%, 7%, 24%, 39%, 24% and 5% on the layers from the bottom", "0.56 of the way from Γ to K, with 18%, 32%, 26%, 14%, 8% and 2% on the layers from the bottom"]}, "r²SCAN+rVV10_structure": {"cell_A": [[2.8606, -1.6516, 0.0], [2.8606, 1.6516, 0.0], [0.0, 0.0, 51.0]], "fractional_positions": {"Se": "0.0000 0.0000 0.1435; 0.0000 0.0000 0.2089; 0.3333 0.3333 0.2731; 0.3333 0.3333 0.3385; 0.6667 0.6667 0.4026; 0.6667 0.6667 0.4680; 0.0000 0.0000 0.5320; 0.0000 0.0000 0.5974; 0.6667 0.6667 0.6615; 0.6667 0.6667 0.7269; 0.0000 0.0000 0.7911; 0.0000 0.0000 0.8565", "W": "0.3333 0.3333 0.1762; 0.6667 0.6667 0.3058; 0.0000 0.0000 0.4353; 0.3333 0.3333 0.5647; 0.0000 0.0000 0.6942; 0.3333 0.3333 0.8238"}}, "run_times": ["r²SCAN+rVV10 relaxation in VASP, 3 runs (3 atoms): 64 to 159 s each on 8 vCPUs (AMD EPYC).", "r²SCAN+rVV10 relaxation in VASP (18 atoms): 1,106 s on 16 vCPUs (AMD EPYC).", "r²SCAN+rVV10 single point and bands in VASP (18 atoms): 565 s on 32 vCPUs (AMD EPYC).", "rev-vdW-DF2 relaxation in VASP, 2 runs (3 atoms): 74 to 81 s each on 8 vCPUs (AMD EPYC).", "rev-vdW-DF2 relaxation in VASP (18 atoms): 383 s on 16 vCPUs (AMD EPYC).", "rev-vdW-DF2 single point and bands in VASP (18 atoms): 158 s on 32 vCPUs (AMD EPYC).", "rev-vdW-DF2 single point and bands with spin–orbit coupling in VASP (18 atoms): 1,576 s on 32 vCPUs (Intel Xeon).", "optB86b-vdW relaxation in VASP, 2 runs (3 atoms): 79 to 81 s each on 8 vCPUs (AMD EPYC, Intel Xeon).", "optB86b-vdW relaxation in VASP (18 atoms): 335 s on 16 vCPUs (AMD EPYC).", "optB86b-vdW single point and bands in VASP (18 atoms): 147 s on 32 vCPUs (AMD EPYC).", "LDA relaxation in VASP, 2 runs (3 atoms): 29 to 35 s each on 8 vCPUs (AMD EPYC).", "LDA relaxation in VASP (18 atoms): 942 s on 16 vCPUs (AMD EPYC).", "LDA single point and bands in VASP (18 atoms): 178 s on 32 vCPUs (AMD EPYC).", "r²SCAN+rVV10 single points with spin in VASP (18 atoms): 1,863 s on 16 vCPUs (Intel Xeon).", "r²SCAN+rVV10 single points of the layers, together and alone, in VASP (18 atoms): 786 s on 16 vCPUs (Intel Xeon).", "HSE06-D3(BJ) single point in VASP (18 atoms): 1,686 s on 32 vCPUs (AMD EPYC)."]}